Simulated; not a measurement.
{"formula": "Ag3Cd2Cl8", "space_group": "C2/m", "property": "Bader charges", "method": {"name": "r²SCAN+rVV10, with Bader's analysis of the density", "program": "our DFT code", "known_error": "In our tests on over 100 crystals, our DFT code's and VASP's mean charges of an element differed by 0.01 e in the median, and by about 0.3 e at most, in perchlorates, where our DFT code's match a calculation with all the electrons."}, "notes": ["Sites are numbered by element in the order of the structure's list, and are given only where an element's atoms differ by 0.05 e or more.", "A Bader charge is not an oxidation state: in a salt it's usually smaller, and in an alloy it also counts how the atoms share the space.", "Our own script averages the atoms' charges, and gives any maximum of the density on a bond between two like atoms of a non-metal or metalloid to those atoms.", "The remaining notes are on the crystal's structure and ground state.", "r²SCAN+rVV10 can choose the wrong magnetic order, or give one to a crystal that really has none."], "caution": "The crystal's structure or ground state is in some doubt; see the notes after the results.", "values": {"mean_charges_e": {"Ag": 0.71, "Cd": 1.22, "Cl": -0.57}, "charges_of_unlike_sites_e": {"Ag1": 0.62, "Ag2": 0.76, "Cl1": -0.54, "Cl2": -0.52, "Cl3": -0.61}, "mean_basin_volumes_Å3": {"Ag": 18.1, "Cd": 16.1, "Cl": 28.0}}, "structure": {"cell": {"a": 12.581, "b": 7.576, "c": 6.553, "beta": 93.69}, "sites": [["Ag", "2a", 0, 0, 0], ["Ag", "4h", 0, 0.2383, 0.5], ["Cd", "4i", 0.2702, 0, 0.0173], ["Cl", "4i", 0.1206, 0, 0.6673], ["Cl", "4i", 0.395, 0, 0.3434], ["Cl", "8j", 0.1427, 0.2408, 0.1643]], "relaxed_in": "r²SCAN+rVV10", "starting_structure": "a calculated one from the Alexandria database"}, "ground_state": {"method": "r²SCAN+rVV10", "program": "our DFT code", "energy_above_hull_meV_per_atom": 47, "magnetic_order": "antiferromagnetic"}, "notes_on_the_results": {"notes": ["The remaining notes are on the crystal's structure and ground state.", "In r²SCAN+rVV10, a gap as narrow as this crystal's is often half the real one, or less."]}, "run_times": {"this_property": ["Our DFT code, r²SCAN+rVV10 single point with Bader charges (26 atoms, 192 k-points, spin-polarised): 3.3 min on 16 vCPUs (Intel Xeon)."]}}